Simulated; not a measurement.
{"formula": "LiScGeS3", "space_group": "P2_1/m", "property": "relaxed structure and formation energy", "method": {"name": "r²SCAN+rVV10", "program": "dft", "known_error": "On layered crystals in our tests, it missed measured formation enthalpies by 0.08 eV per atom and volumes by 1.9% on average. Its competing phases and elements may have used any of our builds. Put on one zero, their energies agreed within 0.13 meV per atom in nine of ten, but about one magnetic run in fifty ended in another state."}, "notes": ["The hull is built from a list of measured and predicted phases of these elements, in the same method. Most of those were relaxed by a learned potential and then loosely by DFT, which in a few left the potential's cell as it was.", "In our tests the cohesive energies of 22 transition metals missed by 0.4 eV per atom on average, and a compound carries its elements' errors in proportion.", "A label such as S1 counts that element's sites, in the structure's order.", "The formation energy is relative to bcc Li, hcp Sc (ferromagnetic in r²SCAN+rVV10, unlike the real metal; the moments lower that metal by about 40 meV per Sc atom), diamond Ge and orthorhombic S₈.", "Our list of phases has no other structure of this formula, so none was compared.", "The gap in r²SCAN+rVV10 is typically 20 to 30% too narrow, by our tests."], "caution": "Some of these results are doubtful; see the notes after them.", "values": {"formation_energy_eV_per_atom": -1.424, "energy_above_hull_meV_per_atom": 37, "cohesive_energy_eV_per_atom": 4.61, "band_gap_eV": 1.31, "gap_is_direct": false, "least_direct_gap_eV": 1.38, "density_g_per_cm3": 3.12, "volume_Å3_per_atom": 19.57, "magnetic_order": "none", "dimensions_of_bonding": 2, "is_polar": false, "nearest_neighbours_Å": {"Ge–S": 2.4, "Sc–S": 2.56, "Li–S": 2.61}, "neighbours": {"Li": "6 S at 2.61 to 2.74 Å [LiS₆ octahedron, angles 86 to 95°]", "Sc": "6 S (1 at 2.56, 2 at 2.57 and 3 at 2.58 Å) [ScS₆ octahedron]", "Ge": "3 S (1 at 2.40 and 2 at 2.42 Å) [GeS₃ trigonal pyramid]", "S1": "3 Sc at 2.58 Å and 3 Li (2 at 2.61 and 1 at 2.70 Å)", "S2": "1 Ge at 2.40 Å, 2 Sc at 2.57 Å and 2 Li at 2.62 Å", "S3": "2 Ge at 2.42 Å, 1 Sc at 2.56 Å and 1 Li at 2.74 Å"}, "shortest_distances_of_other_pairs_Å": {"Ge–Ge": 3.04, "Li–Sc": 3.08, "Sc–Ge": 3.47, "Sc–Sc": 3.62, "Li–Li": 3.64}, "lowest_mixture_of_other_formulas": [{"formula": "LiScS2", "space_group": "R-3m", "share_of_atoms": 0.667, "formation_energy_eV_per_atom": -2.041, "structure_is_from": "the Materials Project"}, {"formula": "GeS2", "space_group": "I-42d", "share_of_atoms": 0.25, "formation_energy_eV_per_atom": -0.399, "structure_is_from": "the Materials Project"}, {"formula": "Ge", "share_of_atoms": 0.083}], "energy_above_that_mixture_meV_per_atom": 37}, "structure": {"cell": {"a": 6.168, "b": 3.635, "c": 10.685, "beta": 101.45}, "sites": [["Li", "2e", 0.0472, 0.25, 0.1538], ["Sc", "2e", 0.547, 0.25, 0.1496], ["Ge", "2e", 0.3631, 0.25, 0.5681], ["S", "2e", 0.2383, 0.25, 0.947], ["S", "2e", 0.6601, 0.25, 0.7517], ["S", "2e", 0.8373, 0.25, 0.3567]], "relaxed_in": "r²SCAN+rVV10", "before_relaxation": {"source": "a calculated one from the Open Quantum Materials Database", "space_group": "P2_1/m", "cell": {"a": 6.416, "b": 3.652, "c": 11.039, "beta": 106.8}, "sites": [["Li", "2e", 0.0205, 0.25, 0.1975], ["Sc", "2e", 0.5186, 0.25, 0.1451], ["Ge", "2e", 0.384, 0.25, 0.5711], ["S", "2e", 0.2546, 0.25, 0.9231], ["S", "2e", 0.684, 0.25, 0.7635], ["S", "2e", 0.8094, 0.25, 0.3646]]}}, "notes_on_the_results": {"notes": ["DFT reaches this structure both by itself and after a learned potential has taken the relaxation's first steps. No distortion of lower symmetry was looked for, except any that an order of spins or orbitals brings, so the crystal may be unstable against one.", "The crystal's relaxation moved far from the starting structure.", "Through its 6 S, Li shares faces with 2 Sc, edges with 4 Li, and corners with 8 Sc and 4 Ge. Through its 6 S, Sc shares faces with 2 Li, edges with 4 Sc and 2 Ge, and corners with 8 Li. Through its 3 S, Ge shares edges with 2 Sc, and corners with 4 Li and 2 Ge (Ge–S–Ge 97°).", "The strongest bonds, judged by their lengths, form layers, and the shortest contact between those is Ge–Ge at 3.04 Å.", "No moments survive from a start with parallel spins.", "The band gap is indirect, from a point near k = (0.03, 0.08, 0.02) to the zone-boundary point k = (0.5, 0, −0.5). The least direct gap lies at a point near k = (0.33, 0, 0). Here k is in the reciprocal axes of the conventional cell."]}, "run_times": {"relaxation_and_ground_state": ["The learned potential PET-MAD, first guess at the structure, which DFT may not use (12 atoms): 12 s on 4 vCPUs (AMD EPYC).", "r²SCAN+rVV10 single point, 2 runs (12 atoms, 40 k-points, spin-polarised): 18 to 19 s each on 4 vCPUs (Intel Xeon).", "r²SCAN+rVV10 relaxation, 2 runs (12 atoms): 6 s (180 k-points, 2 steps) and 7 s (40 k-points, 8 steps) on 16 vCPUs (AMD EPYC).", "r²SCAN+rVV10 relaxation, 2 runs (12 atoms): 11 s (30 k-points, 4 steps) and 20 s (24 k-points, 7 steps) on 4 vCPUs (Intel Xeon).", "r²SCAN+rVV10 single point with band energies, 2 runs (12 atoms, 48 k-points): 8 s (bands at 39 k-points) and 10 s (bands at 93 k-points) on 16 vCPUs (AMD EPYC).", "r²SCAN+rVV10 single point with band energies (12 atoms, 48 k-points, bands at 15 k-points): 11 s on 4 vCPUs (Intel Xeon).", "Together these used 14 vCPU-minutes."]}}